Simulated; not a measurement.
{"formula": "Y5Fe2Au", "space_group": "I4/mcm", "property": "Bader charges", "method": {"name": "r²SCAN, with Bader's analysis of the density", "program": "our DFT code", "known_error": "In our tests on over 100 crystals, our DFT code's and VASP's mean charges of an element differed by 0.01 e in the median, and by about 0.3 e at most, in perchlorates, where our DFT code's match a calculation with all the electrons."}, "notes": ["Sites are numbered by element in the order of the structure's list, and are given only where an element's atoms differ by 0.05 e or more.", "A Bader charge is not an oxidation state: in a salt it's usually smaller, and in an alloy it also counts how the atoms share the space.", "Our own script averages the atoms' charges, and gives any maximum of the density on a bond between two like atoms of a non-metal or metalloid to those atoms.", "Electrons between the atoms, as in an electride, count as an atom's unless the density has a maximum there.", "The values leave out spin–orbit coupling.", "The remaining notes are on the crystal's structure and ground state.", "r²SCAN puts the magnetic metals Cr, Fe and Co too low in energy beside many of their compounds, so one that has been made can seem unstable, most of all where that element is among its competing phases.", "r²SCAN can give a metal moments that are too large, or that the real one lacks, and can choose the wrong order."], "structure": {"cell": {"a": 7.357, "c": 14.636}, "sites": [["Y", "4c", 0, 0, 0], ["Y", "16l", 0.1765, 0.6765, 0.1434], ["Fe", "8h", 0.3917, 0.8917, 0], ["Au", "4a", 0, 0, 0.25]], "relaxed_in": "r²SCAN", "starting_structure": "a guess, made by putting other elements into a known structure and scaling its cell"}, "values": {"mean_charges_e": {"Y": 1.34, "Fe": -1.93, "Au": -2.83}, "charges_of_unlike_sites_e": {"Y1": 1.22, "Y2": 1.37}, "mean_basin_volumes_Å3": {"Y": 19.4, "Fe": 29.1, "Au": 42.8}}, "ground_state": {"method": "r²SCAN", "program": "our DFT code", "energy_above_hull_meV_per_atom": 85, "magnetic_order": "ferromagnetic"}, "run_times": {"this_property": ["Our DFT code, r²SCAN single point with Bader charges (16 atoms, 256 k-points, spin-polarised): 37 s on 16 vCPUs (AMD EPYC)."]}}